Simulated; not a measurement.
{"formula": "SrCa2PdO5", "space_group": "Immm", "property": "effective masses", "method": {"name": "r²SCAN without spin–orbit coupling or phonons, as the bare bands' conductivity masses, averaged over each edge's carriers at 300 K", "program": "The DFT code and BoltzTraP2 26.3.1"}, "notes": ["A carrier's mass is the harmonic mean over directions.", "The distance to the next band is the least at one k-point, among the states within 0.1 eV of the edge.", "Values are capped at 50 mₑ. A heavier mass is only rough, and the interpolation's noise can make it far too light.", "Coordinates of k are in the reciprocal axes of the conventional cell."], "caution": "Some of these results are doubtful; see the notes after them.", "structure": {"cell": {"a": 3.834, "b": 5.657, "c": 11.134}, "sites": [["Sr", "2a", 0, 0, 0], ["Ca", "4j", 0.5, 0, 0.2899], ["Pd", "2c", 0.5, 0.5, 0], ["O", "2d", 0.5, 0, 0.5], ["O", "8l", 0, 0.2427, 0.3677]], "relaxed_in": "r²SCAN", "starting_structure": "a calculated one from the Alexandria database"}, "values": {"electron_mass_mₑ": 0.32, "electron_masses_by_direction_mₑ": {"along a": 0.12, "along c": 1.6, "along b": 1.7}, "electron_density_of_states_mass_mₑ": 0.61, "effective_density_of_conduction_states_at_300_K_per_cm3": 1.2e+19, "conduction_bottom_at": "Γ", "distance_to_the_next_conduction_band_eV": 2.06, "hole_mass_mₑ": 1.7, "hole_masses_by_direction_mₑ": {"along a": 0.72, "along b": 2.9, "along c": "over 50"}, "hole_density_of_states_mass_mₑ": 4.3, "effective_density_of_valence_states_at_300_K_per_cm3": 2.2e+20, "valence_top_at": "near k = (0.51, 0, 0)", "distance_to_the_next_valence_band_eV": 0.11}, "ground_state": {"method": "r²SCAN", "program": "dft", "energy_above_hull_meV_per_atom": 58, "magnetic_order": "none"}, "notes_on_the_results": {"notes": ["Holes, whose edge lies at a point near k = (0.51, 0, 0): 0.72 mₑ along a, 2.86 along b and 120 along c, with a harmonic mean of 1.71. Their density-of-states mass, with all bands and valleys, is 4.27 mₑ. At the edge's own wavevector, the next band lies 0.18 eV lower. Among the states within 0.1 eV of the edge, that vertical distance falls to about 0.11 eV.", "The gap of these bands, 0.12 eV, is well under HSE06's with spin–orbit coupling, 1.47, so a light band's mass is probably too light.", "The remaining notes are on the crystal's structure and ground state.", "In r²SCAN, a gap as narrow as this crystal's is often half the real one, or less."], "on_the_method": {"known_error": "These bands' gap is far from HSE06's, which our tests don't cover, and a light band's mass can then be off by a factor of two or more."}}, "run_times": {"this_property": ["r²SCAN single point with band energies, 2 runs (9 atoms, 192 k-points): 11 s (bands at 127 k-points) and 13 s (bands at 77 k-points) on 4 vCPUs (AMD EPYC).", "r²SCAN single point with band energies, 4 runs (9 atoms, 192 k-points): from 8 s to 10 s (both of those: bands at 320 k-points) on 16 vCPUs (AMD EPYC), summing to 37 s.", "BoltzTraP2, band interpolation and Boltzmann transport (9 atoms, 4 bands, 697 irreducible k-points): 35 s on 4 vCPUs (AMD EPYC).", "Together these used 14 vCPU-minutes."]}}